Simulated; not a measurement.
{"formula": "ScFeCo2Sb2", "space_group": "Pmn2_1", "property": "Bader charges", "method": {"name": "r²SCAN, with Bader's analysis of the density", "program": "our DFT code", "known_error": "In our tests on over 100 crystals, our DFT code's and VASP's mean charges of an element differed by 0.01 e in the median, and by about 0.3 e at most, in perchlorates, where our DFT code's match a calculation with all the electrons."}, "notes": ["Sites are numbered by element in the order of the structure's list, and are given only where an element's atoms differ by 0.05 e or more.", "A Bader charge is not an oxidation state: in a salt it's usually smaller, and in an alloy it also counts how the atoms share the space.", "Our own script averages the atoms' charges, and gives any maximum of the density on a bond between two like atoms of a non-metal or metalloid to those atoms.", "Electrons between the atoms, as in an electride, count as an atom's unless the density has a maximum there.", "The values leave out spin–orbit coupling.", "The remaining notes are on the crystal's structure and ground state.", "r²SCAN puts the magnetic metals Cr, Fe and Co too low in energy beside many of their compounds, so one that has been made can seem unstable, most of all where that element is among its competing phases.", "r²SCAN can give a metal moments that are too large, or that the real one lacks, and can choose the wrong order."], "values": {"mean_charges_e": {"Sc": 1.51, "Fe": 0.51, "Co": -0.64, "Sb": -0.37}, "charges_of_unlike_sites_e": {"Co1": -0.52, "Co2": -0.75, "Sb1": -0.5, "Sb2": -0.24}, "mean_basin_volumes_Å3": {"Sc": 10.9, "Fe": 13.1, "Co": 15.0, "Sb": 24.8}}, "structure": {"cell": {"a": 4.205, "b": 8.298, "c": 5.937}, "sites": [["Sc", "2a", 0, 0.121, 0], ["Fe", "2a", 0, 0.6185, 0.0116], ["Co", "2a", 0, 0.3894, 0.2674], ["Co", "2a", 0, 0.8574, 0.2461], ["Sb", "2a", 0, 0.1323, 0.4997], ["Sb", "2a", 0, 0.6249, 0.5237]], "relaxed_in": "r²SCAN", "starting_structure": "a calculated one from the Open Quantum Materials Database"}, "ground_state": {"method": "r²SCAN", "program": "our DFT code", "energy_above_hull_meV_per_atom": 165, "magnetic_order": "ferrimagnetic"}, "run_times": {"this_property": ["Our DFT code, r²SCAN single point with Bader charges (12 atoms, 432 k-points, spin-polarised): 88 s on 16 vCPUs (AMD EPYC)."]}}